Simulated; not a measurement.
{"formula": "Ag3FeF7", "space_group": "Cm", "property": "effective masses", "method": {"name": "r²SCAN+U without spin–orbit coupling or phonons, as the bare bands' conductivity masses, averaged over each edge's carriers at 300 K", "program": "The DFT code and BoltzTraP2 26.3.1"}, "notes": ["A carrier's mass is the harmonic mean over directions.", "The distance to the next band is the least at one k-point, among the states within 0.1 eV of the edge.", "A density-of-states mass is that of one band with both spins which would hold as many carriers.", "The moments are held in their order, which a real crystal may have lost at 300 K. Another order, even of nearly the same energy, can halve or double a heavy mass.", "These masses can depend strongly on the U, and with the same U two codes differed by a quarter in one of our tests. Real carriers in such a crystal may hop as small polarons, which are left out.", "Coordinates of k are in the reciprocal axes of the conventional cell.", "The remaining notes are on the crystal's structure and ground state.", "In our tests on five chlorides and bromides, the gap in r²SCAN with a U was up to 1.5 eV too narrow. We have tested no fluoride, whose gap may be several eV too narrow.", "r²SCAN+U can choose the wrong magnetic order, or give one to a crystal that really has none."], "caution": "Some of these results are doubtful; see the notes after them.", "structure": {"cell": {"a": 7.988, "b": 7.495, "c": 6.002, "beta": 122.99}, "sites": [["Ag", "2a", 0, 0, 0], ["Ag", "4b", 0.0105, 0.2532, 0.5564], ["Fe", "2a", 0.5079, 0, 1.0563], ["F", "2a", 0.3519, 0, 0.2154], ["F", "2a", 0.6214, 0, 0.8317], ["F", "2a", 1.006, 0, 0.3991], ["F", "4b", 0.1747, 0.3153, 0.2946], ["F", "4b", 0.3447, 0.1969, 0.8261]], "relaxed_in": "r²SCAN+U (U = 2.5 eV on Fe)", "starting_structure": "a calculated one from the Alexandria database"}, "values": {"electron_mass_mₑ": 3.6, "electron_masses_by_direction_mₑ": {"at 20° from the normal to the bc plane": 1.4, "at 20° from c": 13, "along b": 16}, "electron_density_of_states_mass_mₑ": 3.3, "effective_density_of_conduction_states_at_300_K_per_cm3": 1.5e+20, "conduction_bottom_at": "zone-boundary point k = (0, 1, 0)", "distance_to_the_next_conduction_band_of_its_spin_eV": 2.39, "distance_to_the_conduction_bottom_of_the_other_spin_eV": 1.95, "hole_mass_mₑ": 8.2, "hole_masses_by_direction_mₑ": {"at 16° from a": 4.8, "along b": 9.0, "at 16° from the normal to the ab plane": 20}, "hole_density_of_states_mass_mₑ": 6.6, "effective_density_of_valence_states_at_300_K_per_cm3": 4.3e+20, "valence_top_at": "near k = (0.14, 1, −0.2)", "distance_to_the_next_valence_band_of_its_spin_eV": 0.34, "distance_to_the_valence_top_of_the_other_spin_eV": 0.31}, "ground_state": {"method": "r²SCAN+U", "program": "dft", "energy_above_hull_meV_per_atom": 33, "magnetic_order": "ferrimagnetic"}, "notes_on_the_results": {"notes": ["The valence band comes within 0.02 eV of its top at the zone-boundary point k = (0, 1, 0) too.", "HSE06 puts the valence top at zone-boundary point k = (0, 0, 0.5), so the holes' masses may differ from these.", "The gap of these bands, 0.25 eV, is well under HSE06's, 0.91, but HSE06 can overstate the gaps of such compounds, so either may be the nearer.", "The real crystal may be a metal, without these band edges.", "The remaining notes are on the crystal's structure and ground state.", "The crystal's relaxation moved far from the starting structure.", "Another structure of this formula, one built by analogy with a form of Ag₂NiFeF₇, in space group Cmmm, lies 30 meV per atom below the crystal."], "on_the_method": {"known_error": "We have no test on magnets or on bands as narrow as its electrons' and holes', whose masses depend strongly on the functional and the U, and whose real carriers often hop as small polarons."}}, "run_times": {"this_property": ["r²SCAN+U single point with band energies, 6 runs (11 atoms, 288 k-points, spin-polarised): from 21 s (bands at 97 k-points) to 47 s (bands at 320 k-points) on 16 vCPUs (AMD EPYC), summing to 3.4 min.", "BoltzTraP2, band interpolation and Boltzmann transport (11 atoms, 5 bands, 508 irreducible k-points): 8 s on 4 vCPUs (AMD EPYC).", "Together these used 55 vCPU-minutes."]}}